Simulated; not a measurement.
{"material": "amorphous SiO₂/largely crystalline HfO₂ with an oxide layer of 50% Ba and 50% W", "family": "dipole layers between amorphous silica and largely crystalline hafnia", "design": {"dopant": "Ba", "codopant": "W", "share": 50}, "added_cations_1e14_per_cm2": {"Ba": 3.63, "W": 3.63}, "method": "Learned potentials made this structure. NEP89 quenched the two films, and PET-MAD relaxed them, and then, with every mass set to 25 u, melted the middle of the stack at 5000 K, held it at 3200 K for 4.5 ps, cooled it to 1400 K in 9 ps and then to 100 K, and relaxed it. r²SCAN at 500 eV (PAW, Γ point, dipole correction) then relaxed it for up to 12 steps, towards 0.12 eV/Å. Atoms tagged 0 stayed where the potentials put them, and those tagged 2 moved as one body. The undoped stacks' and crystalline oxides' values were calculated beforehand in the DFT code, with the same PAW files. A threshold shift is the vacuum step of a blank, which is the same stack with a layer of HfO₂, less this stack's.", "check_against_measurements": "This method missed its check: for six elements, differences between mean shifts were 0.32 V off, where 0.25 was allowed and predicting no change gives 0.44. That supports a large change's direction, and not its size. The other quantities are unchecked. No measured shift was compared for Ba. No measured shift was compared for W.", "limits": "There is no silicon channel, gate metal or fixed charge, and the layer was put at the interface by hand. The potentials have no explicit long-range electrostatics. PET-MAD's energies favour large dipoles more than r²SCAN's do, so it probably exaggerates differences between layers. The slab's free faces can set its gap. The melt's height is fixed by an assumed volume for each oxide, which the added thickness mostly repeats.", "note": "This is one small glass. Its step scatters from glass to glass by 0.6 to 1.2 V, depending on the layer, so only the mean of many is a prediction. A state's shares are as the DFT code divides it among the atoms, and another division would give other shares.", "zero_of_the_shifts": "The blank only adds HfO₂ to HfO₂, which should shift nothing, yet its vacuum step lies 0.26 ± 0.05 V from that of the stack with no layer, for an unknown cause. So the zero of these shifts is unsure by about that much, and those from the blank were mostly more negative than the measured ones.", "threshold_shift_of_all_cells_V": {"mean": -0.804, "standard_error": 0.086, "cells": 128, "mean_from_the_stack_with_no_layer": -0.54}, "r2SCAN": {"vacuum_step_hafnia_less_silica_eV": 0.237, "slab_gap_eV": 2.659, "highest_filled_state_shares": {"O": 0.95, "Si": 0.0, "Hf": 0.05, "W": 0.0, "Ba": 0.0}, "lowest_empty_state_shares": {"O": 0.37, "Si": 0.02, "Hf": 0.04, "W": 0.57, "Ba": 0.01}, "threshold_shift_V": -1.263, "largest_force_left_eV_per_angstrom": 0.119, "dopants": {"Ba": {"effective_coordination_number": 6.56, "oxygen_bond_angstrom": 2.774, "share_of_its_oxygens_on_Si": 0.07, "share_of_its_oxygens_on_Hf": 0.82}, "W": {"effective_coordination_number": 4.38, "oxygen_bond_angstrom": 1.815, "share_of_its_oxygens_on_Si": 0.11, "share_of_its_oxygens_on_Hf": 0.67}}, "Si_O_Si_bridges": 46, "oxygens_on_one_Si": 4, "O_O_bonds": 0}, "structure_from_the_learned_potentials": {"cell_angstrom": [10.5, 10.5, 30.0], "elements": "O Si O Si O O O O O O Si O Si O O O O Si O Si O O O Si O O Si O O O O Si Si Si O O Si O Si O O O O O O O Si Si Si O Si O Si Si O Si O O O O Si O Si Si O O O O O O Si O O Hf O O O O O O O Hf O O Hf O O Hf Hf Hf Hf O O O O O Hf O O O O O Hf O Hf Hf Hf O Hf O Hf Hf O O O Hf O Hf Hf O O O O Hf O O O O O O Hf O O Hf O O Hf O O Hf Hf O O O O W Ba O O Ba O O O O Ba W O Ba W O W O O O O O O O", "tags": "100011000101101101011011100110011111000111001110001001111000010000000100112112122211122211122211212112212121122112112112212212222112221121122211111111111111111111111111", "positions_angstrom": [[1.22, 3.175, 10.02], [8.499, 0.38, 6.31], [6.005, 5.307, 7.902], [9.253, 5.872, 6.845], [4.447, 4.567, 15.445], [6.994, 3.899, 9.829], [2.183, 1.842, 8.091], [8.112, 10.235, 7.753], [0.698, 2.908, 6.17], [6.059, 8.961, 9.081], [9.8, 2.844, 7.017], [7.398, 6.696, 10.107], [0.992, 1.826, 9.192], [5.594, 0.103, 7.284], [2.97, 4.156, 11.847], [9.109, 0.884, 11.065], [1.512, 9.627, 7.759], [6.79, 8.229, 10.315], [10.091, 1.973, 8.354], [8.861, 7.345, 9.634], [4.422, 4.116, 9.704], [7.318, 10.379, 5.298], [6.774, 0.886, 9.76], [4.328, 4.771, 11.179], [6.989, 0.07, 12.369], [7.854, 5.862, 6.013], [1.434, 7.113, 5.996], [0.031, 9.36, 12.097], [2.799, 8.253, 9.72], [1.994, 0.681, 5.73], [9.397, 4.352, 7.384], [0.203, 7.775, 11.924], [0.045, 0.43, 11.624], [1.612, 4.391, 10.925], [9.888, 6.862, 12.997], [5.987, 8.381, 11.672], [5.011, 2.874, 6.095], [5.503, 6.865, 5.795], [4.252, 7.87, 5.802], [8.342, 8.839, 10.129], [1.814, 7.436, 12.012], [1.004, 0.636, 10.304], [9.069, 6.907, 8.108], [4.816, 9.271, 5.087], [10.236, 7.188, 10.467], [1.966, 5.691, 10.015], [7.119, 4.01, 11.461], [2.5, 8.381, 8.151], [2.096, 2.129, 6.486], [8.59, 2.023, 6.288], [2.66, 6.988, 10.691], [5.71, 4.23, 5.514], [5.738, 3.947, 8.778], [9.738, 5.233, 12.855], [8.304, 4.85, 12.189], [7.525, 1.056, 11.21], [0.377, 4.696, 11.864], [1.685, 7.072, 7.615], [0.053, 6.23, 5.877], [9.991, 10.393, 6.004], [1.025, 9.971, 6.229], [5.681, 4.577, 12.027], [6.66, 10.376, 8.465], [6.28, 5.552, 6.301], [3.852, 8.416, 7.269], [5.303, 1.534, 5.213], [3.381, 3.003, 6.061], [5.571, 2.79, 7.64], [1.128, 8.597, 5.401], [0.447, 1.343, 12.904], [5.718, 0.02, 5.66], [2.946, 6.941, 5.31], [5.855, 6.817, 16.397], [7.553, 9.222, 19.571], [6.232, 9.129, 23.093], [8.137, 7.679, 20.659], [8.813, 2.7, 15.169], [6.229, 3.882, 23.095], [8.408, 5.917, 15.533], [7.982, 3.556, 24.906], [7.982, 8.808, 24.906], [4.48, 4.997, 23.388], [5.558, 2.891, 16.864], [9.428, 10.062, 19.224], [9.812, 0.888, 20.636], [9.73, 9.13, 23.09], [0.988, 1.114, 24.853], [7.98, 10.245, 23.38], [2.088, 1.067, 17.201], [2.628, 0.835, 20.718], [5.662, 4.99, 17.222], [9.734, 1.156, 22.899], [4.482, 1.114, 24.853], [2.728, 3.883, 23.095], [4.065, 5.146, 18.284], [1.774, 4.785, 20.342], [4.482, 10.244, 23.381], [4.03, 2.344, 20.423], [0.979, 3.554, 24.913], [0.929, 10.208, 21.265], [6.647, 5.593, 18.978], [6.231, 6.406, 22.904], [2.73, 7.66, 24.485], [5.72, 8.166, 19.929], [2.73, 2.407, 24.48], [3.622, 4.256, 19.965], [9.731, 2.41, 24.481], [6.197, 0.234, 19.071], [7.588, 7.825, 15.887], [0.976, 8.807, 24.907], [0.981, 4.995, 23.388], [8.049, 4.21, 19.567], [7.386, 8.797, 17.592], [2.733, 1.16, 22.893], [7.85, 0.198, 21.199], [0.608, 3.635, 19.147], [4.476, 3.554, 24.909], [6.408, 6.559, 20.801], [0.522, 2.42, 14.563], [9.734, 3.879, 23.094], [7.974, 1.117, 24.85], [9.328, 2.493, 19.364], [0.987, 6.367, 24.857], [0.98, 10.246, 23.38], [2.148, 2.844, 18.109], [2.735, 6.41, 22.901], [2.729, 9.135, 23.098], [9.73, 6.406, 22.903], [7.983, 6.366, 24.859], [9.811, 5.148, 19.265], [5.915, 1.272, 20.73], [6.229, 1.157, 22.894], [4.482, 8.804, 24.906], [6.232, 7.658, 24.485], [2.434, 2.761, 14.943], [3.86, 1.04, 16.351], [9.731, 7.662, 24.482], [4.699, 5.281, 21.217], [4.382, 10.428, 21.278], [6.229, 2.409, 24.478], [7.983, 4.996, 23.386], [4.481, 6.364, 24.863], [1.153, 7.384, 18.012], [1.016, 2.152, 20.537], [7.788, 4.018, 17.318], [4.321, 2.686, 15.468], [3.992, 6.629, 14.123], [9.663, 8.283, 16.002], [6.737, 7.5, 13.935], [4.439, 8.903, 17.974], [6.644, 2.867, 19.94], [2.526, 0.07, 18.875], [10.179, 4.452, 14.213], [7.27, 2.484, 11.898], [0.179, 7.374, 20.492], [0.912, 8.037, 16.404], [1.92, 9.518, 16.382], [7.702, 1.076, 17.011], [6.278, 9.194, 13.43], [0.386, 1.278, 16.115], [9.036, 4.294, 16.013], [5.244, 2.144, 14.141], [4.099, 6.406, 11.203], [7.191, 9.71, 14.979], [1.681, 6.938, 15.267], [0.053, 4.137, 16.88], [4.615, 9.309, 13.893], [7.847, 5.062, 21.316]]}, "structure_after_r2SCAN": {"cell_angstrom": [10.5, 10.5, 30.0], "elements": "O Si O Si O O O O O O Si O Si O O O O Si O Si O O O Si O O Si O O O O Si Si Si O O Si O Si O O O O O O O Si Si Si O Si O Si Si O Si O O O O Si O Si Si O O O O O O Si O O Hf O O O O O O O Hf O O Hf O O Hf Hf Hf Hf O O O O O Hf O O O O O Hf O Hf Hf Hf O Hf O Hf Hf O O O Hf O Hf Hf O O O O Hf O O O O O O Hf O O Hf O O Hf O O Hf Hf O O O O W Ba O O Ba O O O O Ba W O Ba W O W O O O O O O O", "tags": "100011000101101101011011100110011111000111001110001001111000010000000100112112122211122211122211212112212121122112112112212212222112221121122211111111111111111111111111", "positions_angstrom": [[1.177, 3.137, 10.074], [8.499, 0.38, 6.31], [6.005, 5.307, 7.902], [9.253, 5.872, 6.845], [3.924, 4.271, 15.302], [6.998, 3.811, 9.796], [2.183, 1.842, 8.091], [8.112, 10.235, 7.753], [0.698, 2.908, 6.17], [6.081, 8.913, 8.978], [9.8, 2.844, 7.017], [7.328, 6.63, 10.048], [0.979, 1.806, 9.206], [5.594, 0.103, 7.284], [3.002, 4.082, 11.847], [8.972, 0.755, 11.015], [1.512, 9.627, 7.759], [6.738, 8.171, 10.243], [10.091, 1.973, 8.354], [8.81, 7.268, 9.645], [4.423, 4.154, 9.688], [7.318, 10.379, 5.298], [6.672, 0.83, 9.788], [4.33, 4.755, 11.186], [6.84, -0.008, 12.411], [7.854, 5.862, 6.013], [1.434, 7.113, 5.996], [-0.067, 9.265, 12.046], [2.768, 8.204, 9.722], [1.994, 0.681, 5.73], [9.397, 4.352, 7.384], [0.112, 7.679, 11.934], [-0.09, 0.337, 11.588], [1.61, 4.332, 10.996], [9.813, 6.771, 13.023], [5.87, 8.356, 11.543], [5.011, 2.874, 6.095], [5.503, 6.865, 5.795], [4.252, 7.87, 5.802], [8.304, 8.76, 10.126], [1.734, 7.388, 12.017], [0.914, 0.6, 10.301], [9.069, 6.907, 8.108], [4.816, 9.271, 5.087], [10.156, 7.046, 10.494], [1.912, 5.634, 10.059], [7.108, 3.935, 11.426], [2.5, 8.381, 8.151], [2.096, 2.129, 6.486], [8.59, 2.023, 6.288], [2.606, 6.947, 10.71], [5.71, 4.23, 5.514], [5.738, 3.947, 8.778], [9.681, 5.135, 12.886], [8.342, 4.778, 12.035], [7.405, 0.966, 11.259], [0.467, 4.63, 12.052], [1.685, 7.072, 7.615], [0.053, 6.23, 5.877], [9.991, 10.393, 6.004], [1.025, 9.971, 6.229], [5.698, 4.547, 11.992], [6.66, 10.376, 8.465], [6.28, 5.552, 6.301], [3.852, 8.416, 7.269], [5.303, 1.534, 5.213], [3.381, 3.003, 6.061], [5.571, 2.79, 7.64], [1.128, 8.597, 5.401], [0.203, 1.231, 12.899], [5.718, 0.02, 5.66], [2.946, 6.941, 5.31], [5.309, 6.532, 16.273], [6.842, 8.821, 19.579], [5.464, 8.702, 23.049], [7.417, 7.261, 20.636], [8.339, 2.531, 15.089], [5.461, 3.455, 23.051], [7.914, 5.709, 15.467], [7.214, 3.129, 24.862], [7.214, 8.38, 24.862], [3.712, 4.57, 23.344], [5.136, 2.632, 16.698], [8.685, 9.725, 19.192], [9.087, 0.524, 20.615], [8.962, 8.703, 23.046], [0.22, 0.687, 24.809], [7.212, 9.818, 23.336], [1.579, 0.854, 17.141], [1.9, 0.493, 20.694], [5.098, 4.71, 17.123], [8.966, 0.729, 22.855], [3.714, 0.687, 24.808], [1.96, 3.456, 23.051], [3.47, 4.782, 18.124], [1.13, 4.448, 20.248], [3.714, 9.817, 23.337], [3.343, 1.978, 20.417], [0.211, 3.127, 24.869], [0.195, 9.839, 21.201], [5.979, 5.212, 18.924], [5.463, 5.979, 22.859], [1.962, 7.233, 24.441], [5.01, 7.75, 19.887], [1.962, 1.98, 24.436], [2.939, 3.857, 19.79], [8.963, 1.983, 24.437], [5.464, -0.186, 19.044], [7.056, 7.597, 15.848], [0.208, 8.38, 24.863], [0.213, 4.568, 23.344], [7.347, 3.816, 19.532], [6.772, 8.449, 17.57], [1.965, 0.733, 22.849], [7.107, -0.211, 21.163], [-0.07, 3.284, 19.128], [3.708, 3.127, 24.865], [5.667, 6.141, 20.774], [0.025, 2.224, 14.592], [8.966, 3.452, 23.05], [7.206, 0.69, 24.806], [8.65, 2.112, 19.281], [0.219, 5.94, 24.813], [0.211, 9.819, 23.336], [1.591, 2.574, 18.176], [1.967, 5.983, 22.857], [1.961, 8.708, 23.054], [8.962, 5.979, 22.859], [7.214, 5.939, 24.814], [9.119, 4.766, 19.316], [5.177, 0.882, 20.689], [5.461, 0.73, 22.85], [3.714, 8.377, 24.862], [5.464, 7.231, 24.441], [1.913, 2.48, 15.057], [3.399, 0.799, 16.36], [8.963, 7.235, 24.438], [3.962, 4.867, 21.112], [3.628, 10.035, 21.214], [5.461, 1.982, 24.434], [7.215, 4.569, 23.342], [3.713, 5.936, 24.818], [0.621, 7.229, 18.019], [0.286, 1.815, 20.543], [7.27, 3.801, 17.258], [3.838, 2.395, 15.376], [3.58, 6.5, 14.185], [9.133, 8.04, 15.974], [6.289, 7.366, 13.841], [3.748, 8.581, 18.002], [5.976, 2.405, 19.776], [1.861, -0.187, 18.798], [9.839, 4.292, 14.253], [7.208, 2.42, 11.917], [-0.508, 6.976, 20.502], [0.389, 7.821, 16.387], [1.367, 9.318, 16.292], [7.208, 0.788, 17.152], [5.949, 9.094, 13.356], [-0.165, 1.068, 16.133], [8.521, 4.088, 15.99], [4.636, 1.821, 13.977], [4.036, 6.375, 11.246], [6.723, 9.536, 14.991], [1.227, 6.714, 15.302], [-0.483, 3.926, 16.908], [4.249, 9.22, 13.641], [7.079, 4.616, 21.276]]}, "run_times": ["melt and quench of 2 cells with the learned potential PET-MAD, 64 runs (168 atoms): 2,217 to 6,016 s each on 4 vCPUs (AMD EPYC, Intel Xeon).", "r²SCAN relaxation, 128 runs (168 atoms): 144 to 1,282 s each on 16 vCPUs (AMD EPYC, Intel Xeon).", "HSE06 single point, 4 runs (168 atoms): 447 to 1,241 s each on 16 vCPUs (AMD EPYC, Intel Xeon)."]}